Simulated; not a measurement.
{"step": "IrH* → Ir* + H*", "face": "IrSi(011)", "about": "Part of a network of reactions for the thermal atomic layer deposition of IrSi on itself. The slab was cut from the crystal at rev-vdW-DF2's lattice (a = 5.556, b = 3.295, c = 6.265 Å), and is 7.4 Å thick, with its lowest 50% of atoms held and Si outermost. In rev-vdW-DF2 it had the lowest surface energy, by only 1 to 3%, of 38 endings of 9 low-index faces that aren't polar, each in its smallest cell, at chemical potentials midway between those of the film's equilibria with its two neighbouring solids. In rev-vdW-DF2's tests of this slab with Cl, CO and an adatom, a finer k-mesh than the energies' moved an energy of adsorption by up to 0.03 eV (1.6%), and more held layers by 0.07 eV (4.1%), where the percentages are of those energies' mean size.", "method": "Plane-wave PAW DFT in our DFT code. rev-vdW-DF2 made the structures and vibrations, from starts that learned potentials proposed, and r²SCAN+rVV10, optB88-vdW and RPBE are single points on those structures. optB88-vdW is close kin to rev-vdW-DF2, so their agreement shows little, and RPBE has no dispersion, so it binds large fragments too weakly. A star marks what is adsorbed. Each fragment is alone in its cell on a clean face, where a film that grows is crowded and rough. Energies are electronic, with no zero-point energy unless they say so. The slab is Ir48Si48, with its lowest 48 atoms held, in a cell of 1.57 nm² by 22.5 Å, with a dipole correction. Its k-mesh is 2×2 shifted for structures and 2×2 shifted for energies, which are extrapolated from a Gaussian smearing of 0.2 eV. Each energy had a search for lower electronic states. rev-vdW-DF2's also tested for a magnet, and the other methods have spin only where it found one. Wavenumbers are with the slab held still, so by the reduced mass the stretch of a bond to one of its atoms is too low, by up to about half where that atom is much the lighter. Reactants and products are each at their lowest found, and apart, from runs that aren't among those timed here. Atoms count as bonded within 1.22 times the sum of their covalent radii plus 0.1 Å, and hollows of different stacking aren't told apart.", "search": "The learned potential PET-MAD began 18 scans and 40 guesses with the bonds half made, and refined the lowest, which it also tried at 24 other places. Another learned potential climbed from 32 copies of the lowest tops. DFT tried 2 of the lowest paths, and a lower one may exist. Moves between sites and conformers are taken to be faster than the step. One calculator jumped between all these structures, which is the likely cause of any warning on its trajectory's energy.", "known_errors": ["Against 15 barriers of small molecules on Ru, Rh, Ir and NiAl, derived from measurements (three are those of functionals that match molecular beams, one of them RPBE), the mean absolute error was 0.41 eV (46% of the mean size) in rev-vdW-DF2, 0.50 (55%) in r²SCAN+rVV10, 0.35 (39%) in optB88-vdW and 0.16 (18%) in RPBE. On average rev-vdW-DF2 put the 7 from the gas 0.56 eV (77%) too low, the 5 splittings on the surface 0.29 eV (31%) too low and the 3 recombinations 0.28 eV (22%) too high. In rev-vdW-DF2, 29 differences between them of over 0.2 eV (0.87 on average) were 58% off, and 86% had the right sign. So rev-vdW-DF2 missed our pass mark (0.2 eV and 25%, with differences under 50% off and 85% right in sign). RPBE met it. Trends between faces are barely tested. No measured case had a halogen, a precursor or a large ligand, or was on Mo or a silicide.", "In all 26 whole reactions that were checked against tabulated enthalpies (of metal halides, carbonyls and RuO₄), all four methods put the way from the gaseous precursor to the film too far uphill, by a mean 1.6 to 1.9 eV a molecule (47% to 57% of the mean size). Their spread doesn't show this error, and how it's shared among the steps is unknown.", "A random 162 steps were searched again on PET-MAD alone, about three times as hard and from another seed. In rev-vdW-DF2 its top was over 0.1 eV lower (about 14% of a typical barrier) in 24, and that much higher in 11. Only 10 of the lower ones were converged saddles that lead to the products, and those were at most 0.5 eV lower.", "As a test of the program alone, VASP made r²SCAN+rVV10 single points on the same structures for 1099 steps of smaller fragments without spin. Its barriers differed from our DFT code's by a mean 0.004 eV (0.6% of their mean size), and by at most 0.03."], "outcome": "The top is a saddle that was converged on DFT's forces, with a negative curvature along its mode. DFT relaxations from its two sides gave the structures before and after it. Those could stop at 0.05 eV/Å, so either may be a shelf and no true minimum.", "top_above_the_reactants_eV": {"rev-vdW-DF2": 0.75, "r²SCAN+rVV10": 0.87, "optB88-vdW": 0.69, "RPBE": 0.73, "range": "0.18 eV, 24% of their mean size (0.18 eV without RPBE)"}, "reaction_energy_eV": {"rev-vdW-DF2": 0.23, "r²SCAN+rVV10": 0.24, "optB88-vdW": 0.22, "RPBE": 0.25, "range": "0.03 eV, 13% of their mean size (0.02 eV without RPBE)", "signs": "agree"}, "rates": {"about": "By transition-state theory, at kT/h over the highest in free energy of the top and the two sides, with no tunnelling, diffusion or count of equivalent paths. Where two fragments meet, a constant is per site, and is to be multiplied by both coverages. The adsorbate's atoms vibrate harmonically on a rigid slab, with imaginary modes and those under 50 cm⁻¹ raised to that, which understates the entropy of what is loosely bound.", "°C": [200, 300, 400], "forward": {"rev-vdW-DF2_zero_point_change_to_the_top_eV": -0.04, "rev-vdW-DF2_prefactor_over_the_top_at_300_°C_per_s": "5.9e+12", "log10_rate_constant_per_s": {"rev-vdW-DF2": [5.2, 6.6, 7.5], "r²SCAN+rVV10": [4.0, 5.5, 6.6], "optB88-vdW": [5.8, 7.1, 7.9], "RPBE": [5.4, 6.7, 7.6], "range": [1.8, 1.6, 1.3], "range_without_RPBE": [1.8, 1.6, 1.3]}}, "backward": {"rev-vdW-DF2_zero_point_change_to_the_top_eV": -0.05, "rev-vdW-DF2_prefactor_over_the_top_at_300_°C_per_s": "6.7e+12", "log10_rate_constant_per_s": {"rev-vdW-DF2": [7.8, 8.7, 9.4], "r²SCAN+rVV10": [6.7, 7.8, 8.6], "optB88-vdW": [8.3, 9.1, 9.7], "RPBE": [8.1, 9.0, 9.6], "range": [1.6, 1.3, 1.1], "range_without_RPBE": [1.6, 1.3, 1.1]}}}, "in_rev-vdW-DF2": {"apart": {"IrH*": "Ir to 4 Ir and 2 Si", "Ir*": "Ir to 4 Ir and 2 Si", "H*": "H to 1 Ir"}, "along_the_path": {"before": {"eV_against_the_top_on_the_structures_mesh": -0.74, "parting_Ir1–H2_Å": 1.62, "bonded": "Ir to 4 Ir and 2 Si"}, "top": {"eV_against_the_top_on_the_structures_mesh": 0.0, "parting_Ir1–H2_Å": 3.56, "bonded": "Ir to 4 Ir and 2 Si; H to 1 Si"}, "after": {"eV_against_the_top_on_the_structures_mesh": -0.47, "parting_Ir1–H2_Å": 4.71, "bonded": "Ir to 4 Ir and 2 Si; H to 1 Si"}}, "at_the_top": {"bonds_to_the_slab_Å": {"Ir1–Si(s)": [2.24, 2.36], "Ir1–Ir(s)": [2.55, 2.68, 2.71, 2.82], "H2–Si(s)": [1.61]}, "bader_charge_e": -1.34, "bader_charges_e": {"Ir1": -0.88, "H2": -0.47}, "work_function_eV": {"clean": 4.95, "with_it": 4.9}, "d_band_centre_of_the_bonded_atoms_when_clean_eV": -2.11, "largest_move_of_a_slab_atom_Å": 0.58, "wavenumbers_cm-1": "514i 124 135 160 629 1577", "structure_Å": "Ir1 0.00 0.00 0.67; H2 -0.35 3.51 1.18; Si(s) -0.22 0.27 -1.66; Ir(s) 1.87 1.35 -0.74; Ir(s) -2.46 -0.15 -0.70; Ir(s) -0.51 -2.14 -0.61; Ir(s) -0.72 2.35 -0.40; Si(s) 1.91 -1.15 0.42; Si(s) -0.55 4.70 0.12"}}, "run_times": ["a search for a fragment's poses with the learned potential PET-MAD (98 atoms): 105 s on 16 vCPUs (AMD EPYC).", "a search for a step's saddles with the learned potential PET-MAD (98 atoms): 782 s on 16 vCPUs (AMD EPYC).", "rev-vdW-DF2 search for a saddle and its ends in our DFT code, with the learned potential PET-MAD choosing the steps (98 atoms): 1,562 s on 16 vCPUs (Intel Xeon).", "rev-vdW-DF2 relaxation of a slab in our DFT code (96 atoms): 55 s on 16 vCPUs (AMD EPYC).", "rev-vdW-DF2 single point on a slab in our DFT code, with a search for lower electronic states, 3 runs (96 to 98 atoms): 24 to 253 s each on 16 vCPUs (AMD EPYC).", "r²SCAN+rVV10 single point on a slab in our DFT code, with a search for lower electronic states, 2 runs (96 to 98 atoms): 126 to 359 s each on 16 vCPUs (AMD EPYC, Intel Xeon).", "optB88-vdW single point on a slab in our DFT code, with a search for lower electronic states, 2 runs (96 to 98 atoms): 24 to 81 s each on 16 vCPUs (AMD EPYC, Intel Xeon).", "RPBE single point on a slab in our DFT code, with a search for lower electronic states, 2 runs (96 to 98 atoms): 22 to 34 s each on 16 vCPUs (AMD EPYC).", "searches for saddles and their ends with a learned potential, and not DFT (98 atoms): 13 s on one shared H100.", "rev-vdW-DF2 force constants of an adsorbate by finite differences in our DFT code (98 atoms): 1,155 s on 16 vCPUs (Intel Xeon)."]}